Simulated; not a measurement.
{"formula": "Ba2TmNbO6", "space_group": "Fm-3m", "property": "point defect", "of": {"defect": "O vacancy"}, "method": {"name": "HSE06 supercell at one k-point, with the atoms held where r²SCAN left them after a search in PBEsol, and corrected for its size", "program": "VASP 6.6.1, with our DFT code for the band gap and the permittivities, and pydefect 0.10.1 for the correction", "known_error": "Seven anion vacancies' levels were 0.5 eV from measured ones on average."}, "notes": ["Charges from +2 to 0 were calculated, in a supercell of 60 atoms whose images lie 10.3 Å apart. There, at one mean-value k-point, away from Γ, VASP relaxed seven defect structures with PBEsol, and then, with r²SCAN, the best at each charge that the defect held. A relaxation stops, often at its first step in the second functional, once it is predicted to gain under 4 meV more in the first or 8 meV in the second, and that gain is counted. One that runs out of steps may have up to 50 meV left. The size correction (after Kumagai and Oba) uses a static permittivity of 45.", "In such a compound of Nb, HSE06's gap may be too wide as well as too narrow, and the levels' depths err with it.", "The remaining notes are on the crystal's structure and ground state.", "Tm is calculated as trivalent, with its 4f electrons held in the core, so their moment and levels are left out. Its PAW file is pslibrary's, regenerated with an added f projector that was set by agreement with VASP.", "Tm's empty 4f level may really lie below the conduction band, and narrow the gap.", "The gap in r²SCAN is usually too narrow, unless a real 4f level lies inside it."], "caution": "Some of these results are doubtful; see the notes after them.", "values": {"host_band_gap_eV": 4.5, "stable_charges": [2, 1, 0], "further_charges_may_be_stable": true, "transition_levels": [{"charges": "+2/+1", "above_valence_band_eV": 3.4, "below_conduction_band_eV": 1.1}, {"charges": "+1/0", "above_valence_band_eV": 4.13, "below_conduction_band_eV": 0.37}]}, "structure": {"cell": {"a": 8.396}, "sites": [["Ba", "8c", 0.25, 0.25, 0.25], ["Tm", "4a", 0, 0, 0], ["Nb", "4b", 0.5, 0.5, 0.5], ["O", "24e", 0.2622, 0, 0]], "relaxed_in": "r²SCAN", "starting_structure": "a calculated one from the Materials Project"}, "ground_state": {"method": "r²SCAN", "program": "our DFT code", "energy_above_hull_meV_per_atom": 0, "magnetic_order_without_4f_moments": "none"}, "notes_on_the_results": {"notes": ["VASP then ran HSE06 on three of the defect's structures and on the perfect cell, with the atoms held. Those are the states that were stable in r²SCAN or might become so, and the hybrid hasn't tested any other charge. The valence-band top is the perfect cell's highest level, moved by r²SCAN's step from its k-point to the true top, and the gap of 4.5 eV is HSE06's by our DFT code. The 4f electrons of Tm are held in the core, so any band edge, level or trapping that they would bring is left out.", "As the Fermi level rises through the gap, the defect's charge goes from +2 to +1, then 0. (+2/+1) lies 3.40 eV above the valence-band top and 1.10 eV below the conduction-band bottom. (+1/0) lies 4.13 eV above the valence-band top and 0.37 eV below the conduction-band bottom. No negative state was found to be stable in the gap.", "Counting from the valence-band top, the study from r²SCAN's energies, in the same gap, has (+2/+1) at 3.37 eV; (+1/0) at 4.14 eV.", "At a charge of +2, its nearest Nb (at first 2.00 Å away) moves about 0.15 Å outwards, and its nearest Tm (at first 2.20 Å away) moves about 0.1 Å outwards. At a charge of +1, with one unpaired electron and 57% of the atoms' spin on one Nb and one Tm, its nearest Nb (at first 2.00 Å away) moves about 0.05 Å outwards, and its nearest Tm (at first 2.20 Å away) moves about 0.05 Å outwards. At a charge of 0, its nearest Nb (at first 2.00 Å away) moves by under 0.05 Å on average, and its nearest Tm (at first 2.20 Å away) moves by under 0.05 Å on average.", "No run was made at a negative charge, since the search stops where PBEsol shows no level of the defect's own for more electrons, so such a state isn't ruled out.", "Another form of this crystal is 1 meV per atom lower, so this one may be unstable to a distortion that this supercell can't hold."]}, "run_times": {"this_property": ["Our DFT code, r²SCAN single point (10 atoms, 4×4×4 k-mesh): 6 s on 4 vCPUs (AMD EPYC).", "Our DFT code, HSE06 single point (10 atoms, 4×4×4 k-mesh): 11 s on 16 vCPUs (AMD EPYC).", "Our DFT code, r²SCAN single point with band energies (10 atoms, 5×5×5 k-mesh, bands at 4 k-points): 5 s on 4 vCPUs (AMD EPYC).", "Our DFT code, r²SCAN DFPT Γ-point phonons, permittivity and Born charges with their ground state (10 atoms, 4×4×4 k-mesh, 4×4×4 k-mesh for the field's response in a reduced basis, 8×8×8 k-mesh for the sum of the electric susceptibility): 3.4 min on 4 vCPUs (AMD EPYC).", "pydefect, finite-size charge corrections, 8 runs: 2 to 3 s each on 4 vCPUs, summing to 18 s.", "Its runs, timed or not, include those on the perfect crystal, and the semilocal search for the defect's structures."]}}